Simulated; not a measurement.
{"formula": "AgGa", "space_group": "P-6m2", "property": "electric field gradients and quadrupole couplings", "method": {"name": "r²SCAN", "program": "dft", "known_error": "In our tests on 74 crystals, 83 quadrupole couplings of various elements lay typically 10% from the measured ones, and within 25% four times in five, though small ones can be far off."}, "notes": ["The gradients are for atoms at rest. Vzz is the tensor's principal value of largest size. A coupling is the size of eQVzz/h, for the isotope's tabulated quadrupole moment Q (Stone, IAEA, INDC(NDS)-0833, 2021)."], "caution": "Some of these results are doubtful; see the notes after them.", "values": {"sites": {"Ag": {"Vzz_1e21_V_per_m2": null}, "Ga": {"Vzz_1e21_V_per_m2": -4.59, "asymmetry": 0.0, "Vzz_axis": "along c", "isotope": "69Ga", "quadrupole_coupling_size_MHz": 19.0, "highest_NQR_line_MHz": 9.5}}}, "structure": {"cell": {"a": 2.967, "c": 4.449}, "sites": [["Ag", "1a", 0, 0, 0], ["Ga", "1d", "1/3", "2/3", 0.5]], "relaxed_in": "r²SCAN", "starting_structure": "a calculated one from the Open Quantum Materials Database"}, "ground_state": {"method": "r²SCAN", "program": "dft", "energy_above_hull_meV_per_atom": 50, "magnetic_order": "none"}, "notes_on_the_results": {"notes": ["In 10²¹ V/m², Vzz comes out as −0.02 (asymmetry 0.00) at Ag. That isn't given as a value, since it changes much with the k-points.", "By Löwdin's projections, Ga's p orbital along the axis of Vzz holds 0.95 electrons, and the two across it 0.67 each on average. These counts move charge from anions to cations, so they compare only between sites with like neighbours, and to about 0.03 electron. In our tests such counts followed large changes of a gradient, but not always those of about 10%.", "The remaining notes are on the crystal's structure and ground state.", "Another structure of this formula, one built by analogy with a form of AuGa, in space group Pnma, lies 23 meV per atom below the crystal."]}, "run_times": {"this_property": ["r²SCAN single point with electric field gradients, 2 runs (2 atoms): 15 s (13,122 k-points) and 21 s (36,100 k-points) on 4 vCPUs (AMD EPYC).", "r²SCAN single point (2 atoms, 7,260 k-points): 11 s on 4 vCPUs (AMD EPYC).", "Together these used 3.1 vCPU-minutes."]}}